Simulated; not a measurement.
{"formula": "BaYAuTeSe2", "space_group": "Cmcm", "property": "Seebeck coefficient against doping and temperature", "of": {"carriers": "electrons"}, "method": {"name": "Boltzmann equation at a constant relaxation time, on HSE06's bands with spin–orbit coupling, as our own script fitted them to its levels and r²SCAN's", "program": "The DFT code and BoltzTraP2 26.3.1", "known_error": "In our only tests with gaps over 1 eV in r²SCAN, on three oxides and TiCoSb, whose gaps reach 2.2 eV, it fell short of all 14 measured coefficients, typically by a third. Our checks add no k-points between the lines that a note describes, so a value can occasionally be off by several times what they show, above all where many bands cross near an edge, as in a supercell."}, "notes": ["Each mass is that of one parabolic band with as many electrons and the same conductivity or Seebeck coefficient.", "The values without an axis are for grains of all orientations side by side.", "While one sign of carrier conducts, the coefficient depends on how the relaxation time changes with energy, and not on its length. The second set of values has scattering in proportion to the density of states, which in doped crystals missed measurements by more, nearly always falling short, and sometimes had the wrong sign.", "The highest power factor is sought among the dopings of 10¹⁷ to 10²¹ per cm³ that give the coefficient the carriers' own sign, and leave the Fermi level within 0.5 eV of the gap.", "Doping only moves the Fermi level in the static crystal's bands, which is crude at 10²¹ per cm³. Phonon drag and polarons are left out, and whether the crystal can be so doped or so heated isn't calculated.", "The remaining notes are on the crystal's structure and ground state.", "Without spin–orbit coupling, a narrow gap in r²SCAN+rVV10 of a compound of Sb, Te, Hg or Tl can be too wide as well as too narrow."], "structure": {"cell": {"a": 4.258, "b": 14.599, "c": 11.135}, "sites": [["Ba", "4c", 0, 0.2262, 0.25], ["Y", "4a", 0, 0, 0], ["Au", "4c", 0, 0.5312, 0.25], ["Te", "4c", 0, 0.91, 0.25], ["Se", "8f", 0, 0.3692, 0.5547]], "relaxed_in": "r²SCAN+rVV10", "starting_structure": "a calculated one from the Open Quantum Materials Database"}, "values": {"net_doping_per_cm3": [1e+18, 1e+19, 1e+20, 1e+21], "seebeck_coefficient_microvolt_per_K": {"300 K": [-519, -322, -137, -31], "600 K": [-600, -402, -209, -62], "900 K": [-648, -450, -255, -90]}, "seebeck_coefficient_with_scattering_by_density_of_states_microvolt_per_K": {"300 K": [-490, -293, -110, -19], "600 K": [-564, -366, -174, -37], "900 K": [-607, -410, -215, -54]}, "seebeck_coefficient_by_axis_microvolt_per_K": {"a": {"300 K": [-520, -322, -137, -35], "600 K": [-602, -404, -212, -68], "900 K": [-652, -454, -260, -95]}, "b": {"300 K": [-533, -337, -152, -13], "600 K": [-608, -410, -213, -34], "900 K": [-642, -443, -245, -60]}, "c": {"300 K": [-508, -311, -126, -23], "600 K": [-587, -389, -198, -52], "900 K": [-635, -438, -244, -87]}}, "conductivity_over_relaxation_time_1e18_per_ohm_m_s": {"300 K": [0.036, 0.36, 3.6, 31], "600 K": [0.035, 0.35, 3.5, 31], "900 K": [0.034, 0.34, 3.4, 30]}, "conductivity_over_relaxation_time_by_axis_1e18_per_ohm_m_s": {"a": {"300 K": [0.073, 0.73, 7.3, 68], "600 K": [0.072, 0.72, 7.2, 68], "900 K": [0.071, 0.71, 7.0, 67]}, "b": {"300 K": [0.013, 0.13, 1.4, 11], "600 K": [0.014, 0.14, 1.4, 11], "900 K": [0.013, 0.13, 1.3, 9.8]}, "c": {"300 K": [0.022, 0.22, 2.0, 14], "600 K": [0.019, 0.19, 1.8, 14], "900 K": [0.018, 0.17, 1.7, 14]}}, "undoped_seebeck_coefficient_microvolt_per_K": {"900 K": 122}, "undoped_seebeck_coefficient_with_scattering_by_density_of_states_microvolt_per_K": {"900 K": 323}, "undoped_seebeck_coefficient_by_axis_microvolt_per_K": {"a": {"900 K": 69}, "b": {"900 K": -826}, "c": {"900 K": 456}}, "undoped_conductivity_over_relaxation_time_1e18_per_ohm_m_s": {"900 K": 0.0011}, "undoped_conductivity_over_relaxation_time_by_axis_1e18_per_ohm_m_s": {"a": {"900 K": 0.0021}, "b": {"900 K": 0.0002}, "c": {"900 K": 0.00089}}, "undoped_carriers_of_each_sign_per_cm3": {"900 K": 1.3e+16}, "fermi_level_above_the_conduction_band_bottom_eV": {"300 K": [-0.09, -0.03, 0.05, 0.3], "600 K": [-0.24, -0.12, 0.02, 0.29], "900 K": [-0.4, -0.22, -0.03, 0.28]}, "conductivity_mass_in_electron_masses": {"300 K": [0.78, 0.79, 0.79, 0.9], "600 K": [0.8, 0.8, 0.81, 0.92], "900 K": [0.83, 0.83, 0.84, 0.94]}, "seebeck_mass_in_electron_masses": {"300 K": [1.2, 1.2, 1.2, 1.0], "600 K": [1.1, 1.1, 1.1, 1.0], "900 K": [1.1, 1.1, 1.1, 1.1]}, "highest_power_factor_over_relaxation_time_1e10_W_per_m_K2_s": {"300 K": 6.7, "600 K": 17, "900 K": 28}, "doping_at_that_power_factor_per_cm3": {"300 K": 9e+19, "600 K": 2e+20, "900 K": 4e+20}, "seebeck_coefficient_at_that_power_factor_microvolt_per_K": {"300 K": -145, "600 K": -148, "900 K": -150}, "gap_of_these_bands_eV": 1.43}, "ground_state": {"method": "r²SCAN+rVV10", "program": "dft", "energy_above_hull_meV_per_atom": 96, "magnetic_order": "none"}, "notes_on_the_results": {"notes": ["The bands are r²SCAN's, corrected by a fit to HSE06's own levels at 36 k-points. Near the edges the fit misses a point that is left out of it by about 3 meV, on average.", "The bands have a gap of 1.43 eV, against a gap of 1.09 eV in r²SCAN with spin–orbit coupling.", "Within 0.3 eV of their bottom, the conduction bands have minima at the zone-boundary point k = (0, 1, 0) (one valley). Here k is in the reciprocal axes of the conventional cell. Valleys with a barrier of under 15 meV between them count as one. Where two bands cross, the interpolation can make the crossing look like a valley.", "The sums count the calculated bands' states within 1.2 eV of the band edges, with BoltzTraP2's limit on the Fermi function's argument (fd._FD_XMAX) set to 60. For the second set, our script finds the mean squared velocity at each energy in bins of 0.005 meV, on up to eight randomly shifted k-meshes.", "BoltzTraP2 interpolated the bands from 286 k-points that symmetry leaves distinct, and misses further points near the edges by about 1 meV. The crystal's lattice planes lie up to 11.1 Å apart, so each k-point near a band edge was put on a line of 12 across the zone, at right angles to those planes. As a check, the sums were repeated with lines of half as many, and with a Fourier series that is smoother from one line to the next, each time with other random shifts. That changes the given tables of Seebeck coefficients and conductivities by 2% or less, with a coefficient's size taken as at least 86 μV/K and at most 500.", "The undoped values hang on the gap, and the coefficient above all on the assumption that electrons and holes have the same relaxation time. At 900 K they hold only for a perfect crystal, since a real one's defects can outnumber so few carriers. At 300 and 600 K so few carriers cross the gap that they aren't given."]}, "run_times": {"this_property": ["r²SCAN single point, 2 runs (12 atoms): 9 s (24 k-points) and 18 s (120 k-points) on 4 vCPUs (AMD EPYC).", "r²SCAN single point with band energies, 4 runs (12 atoms, 24 k-points): from 12 s (bands at 8 k-points) to 26 s (bands at 52 k-points) on 4 vCPUs (AMD EPYC), summing to 72 s.", "r²SCAN+SOC single point with band energies, 5 runs (12 atoms, 24 k-points): from 13 s (bands at 6 k-points) to 70 s (bands at 58 k-points) on 16 vCPUs (Intel Xeon), summing to 3.0 min.", "Gaussian-process model of a hybrid's correction to the bands, 3 runs: 1 s each on 4 vCPUs (AMD EPYC), summing to 3 s.", "HSE06+SOC single point with band energies, 3 runs (12 atoms, 12 k-points, light settings): from 1.7 min (bands at 9 k-points) to 2.5 min (bands at 12 k-points) on 32 vCPUs (Intel Xeon), summing to 6.0 min.", "r²SCAN+SOC single point with band energies, 2 runs (12 atoms, 24 k-points, bands at 79 k-points): 97 to 98 s each on 16 vCPUs (Intel Xeon).", "BoltzTraP2, band interpolation and Boltzmann transport, 3 runs (12 atoms, 8 bands): from 8 s (219 irreducible k-points) to 12 s (286 irreducible k-points) on 4 vCPUs (AMD EPYC), summing to 31 s.", "BoltzTraP2, band interpolation and search for valleys (12 atoms, 8 bands, 134 irreducible k-points): 3 s on 4 vCPUs (AMD EPYC).", "Together these used 5.0 vCPU-hours."]}}